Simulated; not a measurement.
{"formula": "Ti2NiPtSn2", "space_group": "Pm", "property": "electric field gradients and quadrupole couplings", "method": {"name": "r²SCAN", "program": "our DFT code", "known_error": "In our tests on 74 crystals, 83 quadrupole couplings of various elements lay typically 10% from the measured ones, and within 25% four times in five, though small ones can be far off."}, "notes": ["The gradients are for atoms at rest. Vzz is the tensor's principal value of largest size. A coupling is the size of eQVzz/h, for the isotope's tabulated quadrupole moment Q (Stone, IAEA, INDC(NDS)-0833, 2021). A site's number counts its element's sites in the structure's order.", "Spin–orbit coupling is left out, which can move the gradients at and beside Pt and Sn. In our tests it moved some heavy elements' by next to nothing, and Bi's in Bi₂Se₃ by over half.", "The gradient at Ni1, Ni2, Ni3 and Ni4 is less sure than the known error says. In our repeats of gradients over 0.3 × 10²¹ V/m² that passed our other checks, our DFT code's and VASP's sizes differed by over a quarter at 17 of 48 sites of Ni and 12 of 44 of Ir, against 4% of all others.", "The remaining notes are on the crystal's structure and ground state.", "In an intermetallic compound, boride, carbide or silicide of a transition metal, the gap in r²SCAN can be too wide as well as too narrow."], "caution": "Some of these results are doubtful; see the notes after them.", "structure": {"cell": {"a": 7.426, "b": 4.276, "c": 14.199, "beta": 99.83}, "sites": [["Ti", "1a", 0, 0, 0], ["Ti", "1a", 0.2443, 0, 0.7514], ["Ti", "1a", 0.4924, 0, 0.502], ["Ti", "1a", 0.7455, 0, 0.2429], ["Ti", "1b", 0.0009, 0.5, 0.5023], ["Ti", "1b", 0.2437, 0.5, 0.2429], ["Ti", "1b", 0.4983, 0.5, 0.0023], ["Ti", "1b", 0.7536, 0.5, 0.7538], ["Ni", "1a", 0.1845, 0, 0.5647], ["Ni", "1a", 0.6855, 0, 0.0619], ["Ni", "1a", 0.9387, 0, 0.8153], ["Ni", "1b", 0.1849, 0.5, 0.0607], ["Pt", "1a", 0.431, 0, 0.3083], ["Pt", "1b", 0.4354, 0.5, 0.8145], ["Pt", "1b", 0.6852, 0.5, 0.5655], ["Pt", "1b", 0.9346, 0.5, 0.3087], ["Sn", "1a", 0.1232, 0, 0.3817], ["Sn", "1a", 0.3694, 0, 0.1159], ["Sn", "1a", 0.6367, 0, 0.88], ["Sn", "1a", 0.8852, 0, 0.6315], ["Sn", "1b", 0.1141, 0.5, 0.878], ["Sn", "1b", 0.36, 0.5, 0.6233], ["Sn", "1b", 0.622, 0.5, 0.3751], ["Sn", "1b", 0.8705, 0.5, 0.1159]], "relaxed_in": "r²SCAN", "starting_structure": "a calculated one from the Open Quantum Materials Database"}, "values": {"sites": {"Ti1": {"Vzz_1e21_V_per_m2": -0.22, "asymmetry": 0.46, "Vzz_axis": "at 30° to its shortest bond (to Ni)", "isotope": "49Ti", "quadrupole_coupling_size_MHz": 1.3, "highest_NQR_line_MHz": 0.273}, "Ti2": {"Vzz_1e21_V_per_m2": 1.06, "asymmetry": 0.62, "Vzz_axis": "at 39° to its shortest bond (to Ni)", "isotope": "49Ti", "quadrupole_coupling_size_MHz": 6.32, "highest_NQR_line_MHz": 1.3}, "Ti3": {"Vzz_1e21_V_per_m2": 0.74, "asymmetry": 0.49, "Vzz_axis": "towards a neighbouring Ni", "isotope": "49Ti", "quadrupole_coupling_size_MHz": 4.4, "highest_NQR_line_MHz": 0.921}, "Ti4": {"Vzz_1e21_V_per_m2": 0.72, "asymmetry": 0.28, "Vzz_axis": "towards a neighbouring Ni", "isotope": "49Ti", "quadrupole_coupling_size_MHz": 4.32, "highest_NQR_line_MHz": 0.919}, "Ti5": {"Vzz_1e21_V_per_m2": 0.87, "asymmetry": 0.81, "Vzz_axis": "along b", "isotope": "49Ti", "quadrupole_coupling_size_MHz": 5.18, "highest_NQR_line_MHz": 1.03}, "Ti6": {"Vzz_1e21_V_per_m2": 0.94, "asymmetry": 0.14, "Vzz_axis": "towards a neighbouring Ni", "isotope": "49Ti", "quadrupole_coupling_size_MHz": 5.6, "highest_NQR_line_MHz": 1.2}, "Ti7": {"Vzz_1e21_V_per_m2": -1.06, "asymmetry": 0.25, "Vzz_axis": "towards a neighbouring Pt", "isotope": "49Ti", "quadrupole_coupling_size_MHz": 6.32, "highest_NQR_line_MHz": 1.35}, "Ti8": {"Vzz_1e21_V_per_m2": -1.0, "asymmetry": 0.84, "Vzz_axis": "at 88° to its shortest bond (to Ni)", "isotope": "49Ti", "quadrupole_coupling_size_MHz": 5.95, "highest_NQR_line_MHz": 1.18}, "Ni1": {"Vzz_1e21_V_per_m2": -0.199, "asymmetry": 0.62, "isotope": "61Ni", "quadrupole_coupling_size_MHz": 0.78, "highest_NQR_line_MHz": 0.415}, "Ni2": {"Vzz_1e21_V_per_m2": -0.46, "asymmetry": 0.08, "isotope": "61Ni", "quadrupole_coupling_size_MHz": 1.81, "highest_NQR_line_MHz": 0.905}, "Ni3": {"Vzz_1e21_V_per_m2": 0.127, "asymmetry": 0.91, "isotope": "61Ni", "quadrupole_coupling_size_MHz": 0.498, "highest_NQR_line_MHz": 0.282}, "Ni4": {"Vzz_1e21_V_per_m2": -0.45, "asymmetry": 0.2, "isotope": "61Ni", "quadrupole_coupling_size_MHz": 1.75, "highest_NQR_line_MHz": 0.881}, "Pt1": {"Vzz_1e21_V_per_m2": null}, "Pt2": {"Vzz_1e21_V_per_m2": null}, "Pt3": {"Vzz_1e21_V_per_m2": null}, "Pt4": {"Vzz_1e21_V_per_m2": null}, "Sn1": {"Vzz_1e21_V_per_m2": -1.45, "asymmetry": 0.01}, "Sn2": {"Vzz_1e21_V_per_m2": 1.96, "asymmetry": 0.27}, "Sn3": {"Vzz_1e21_V_per_m2": -3.24, "asymmetry": 0.75}, "Sn4": {"Vzz_1e21_V_per_m2": 2.28, "asymmetry": 0.98}, "Sn5": {"Vzz_1e21_V_per_m2": 2.8, "asymmetry": 0.28}, "Sn6": {"Vzz_1e21_V_per_m2": -2.49, "asymmetry": 0.64}, "Sn7": {"Vzz_1e21_V_per_m2": 0.69, "asymmetry": 0.65}, "Sn8": {"Vzz_1e21_V_per_m2": 2.86, "asymmetry": 0.06}}}, "ground_state": {"method": "r²SCAN", "program": "our DFT code", "energy_above_hull_meV_per_atom": 16, "magnetic_order": "none"}, "notes_on_the_results": {"notes": ["In 10²¹ V/m², Vzz comes out as +2.23 (asymmetry 0.53) at Pt1, −1.26 (asymmetry 0.19) at Pt2, +0.97 (asymmetry 0.63) at Pt3 and +1.54 (asymmetry 0.70) at Pt4. That isn't given as a value, since it's what is left of large parts that cancel, on which our codes have disagreed.", "Where the asymmetry is near 1, Vzz's sign and axis say little."]}, "run_times": {"this_property": ["Our DFT code, r²SCAN single point with electric field gradients (24 atoms, 100 k-points): 56 s on 16 vCPUs (AMD EPYC)."]}}